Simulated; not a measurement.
{"formula": "Na3Mn2CrSe6", "space_group": "C2/m", "property": "relaxed structure and formation energy", "method": {"name": "r²SCAN", "program": "dft", "known_error": "On magnetic metals in our tests, it missed measured formation enthalpies by 0.08 eV per atom and volumes by 2% on average. Its competing phases and elements may have used any of our builds. Put on one zero, their energies agreed within 0.13 meV per atom in nine of ten, but about one magnetic run in fifty ended in another state."}, "notes": ["A learned potential took the relaxation's first steps, and DFT finished it. No distortion of lower symmetry was looked for, except any that an order of spins or orbitals brings, so the crystal may be unstable against one.", "The hull is built from a list of measured and predicted phases of these elements, in the same method. Most of those were relaxed by a learned potential and then loosely by DFT, which in a few left the potential's cell as it was.", "In our tests the cohesive energies of 22 transition metals missed by 0.4 eV per atom on average, and a compound carries its elements' errors in proportion.", "The states at the Fermi level are averaged over about 0.1 eV.", "A label such as Na1 counts that element's sites, in the structure's order.", "Our list of phases has no other structure of this formula, so none was compared.", "Without a U, r²SCAN can turn an insulating sulfide or selenide with moments into a metal, as r²SCAN did GaV₄S₈ in our tests, though most such metals had no gap in HSE06 either.", "r²SCAN can give a metal moments that are too large, or that the real one lacks, and can choose the wrong order."], "values": {"formation_energy_eV_per_atom": -1.034, "energy_above_hull_meV_per_atom": 6, "cohesive_energy_eV_per_atom": 3.4, "band_gap_eV": 0.0, "states_at_fermi_level_per_eV_per_atom": 0.32, "unenhanced_sommerfeld_coefficient_mJ_per_K2_per_mol_of_atoms": 0.74, "density_g_per_cm3": 4.61, "volume_Å3_per_atom": 21.17, "magnetic_order": "ferromagnetic", "kind_of_order_is_decided_in_this_method": true, "net_moment_μB_per_formula_unit": 11.0, "dimensions_of_bonding": 3, "is_polar": false, "nearest_neighbours_Å": {"Cr–Se": 2.56, "Mn–Se": 2.61, "Na–Se": 2.95}, "neighbours": {"Na1": "6 Se (4 at 2.95 and 2 at 3.00 Å) [NaSe₆ octahedron, angles 78 to 102°]", "Na2": "6 Se (2 at 2.95, 2 at 2.97 and 2 at 2.98 Å) [NaSe₆ octahedron, angles 77 to 101°]", "Mn": "6 Se (2 at 2.61 and 4 at 2.62 Å) [MnSe₆ octahedron, angles 85 to 94°]", "Cr": "6 Se at 2.56 Å [CrSe₆ octahedron]", "Se1": "1 Cr at 2.56 Å, 2 Mn at 2.61 Å and 3 Na (2 at 2.97 and 1 at 3.00 Å)", "Se2": "1 Cr at 2.56 Å, 2 Mn at 2.62 Å and 3 Na (2 at 2.95 and 1 at 2.98 Å)"}, "shortest_distances_of_other_pairs_Å": {"Na–Na": 3.76, "Mn–Mn": 3.78, "Mn–Cr": 3.78}, "lowest_mixture_of_other_formulas": [{"formula": "NaMnSe2", "space_group": "R-3m", "share_of_atoms": 0.667, "formation_energy_eV_per_atom": -1.007, "structure_is_by_analogy": true}, {"formula": "NaCrSe2", "space_group": "R-3m", "share_of_atoms": 0.333, "formation_energy_eV_per_atom": -1.105, "structure_is_from": "the Materials Project"}], "energy_above_that_mixture_meV_per_atom": 6}, "structure": {"cell": {"a": 6.555, "b": 11.356, "c": 7.169, "beta": 107.8}, "sites": [["Na", "2a", 0, 0, 0], ["Na", "4g", 0, 0.3308, 0], ["Mn", "4h", 0, 0.1663, 0.5], ["Cr", "2d", 0, 0.5, 0.5], ["Se", "4i", 0.2421, 0, 0.7055], ["Se", "8j", 0.2318, 0.3367, 0.7057]], "relaxed_in": "r²SCAN", "before_relaxation": {"source": "a calculated one from the Alexandria database", "space_group": "C2/m", "cell": {"a": 6.571, "b": 11.381, "c": 7.24, "beta": 107.66}, "sites": [["Na", "2a", 0, 0, 0], ["Na", "4g", 0, 0.3315, 0], ["Mn", "4h", 0, 0.1663, 0.5], ["Cr", "2d", 0, 0.5, 0.5], ["Se", "4i", 0.2399, 0, 0.7019], ["Se", "8j", 0.2315, 0.336, 0.702]]}}, "notes_on_the_results": {"notes": ["Through its 6 Se, each Na shares edges with 6 Na, 4 Mn and 2 Cr, and corners with 4 Mn and 2 Cr. Through its 6 Se, Mn shares edges with 6 Na, 3 Mn and 3 Cr, and corners with 6 Na. Through its 6 Se, Cr shares edges with 6 Na and 6 Mn, and corners with 6 Na.", "The formation energy is relative to bcc Na, antiferromagnetic δ-Mn (lower in r²SCAN than its usual form), antiferromagnetic bcc Cr and trigonal Se.", "The relaxed crystal is itself among the listed phases, one from Alexandria."]}, "run_times": {"relaxation_and_ground_state": ["The learned potential PET-OMat, first guess at the structure, which DFT may not use (12 atoms): 7 s on 4 vCPUs (AMD EPYC).", "r²SCAN single point (12 atoms, 36 k-points, spin-polarised): 35 s on 4 vCPUs (Intel Xeon).", "r²SCAN single point, 23 runs (spin-polarised): from 8 s (12 atoms, 135 k-points, light settings) to 3.0 min (48 atoms, 128 k-points) on 16 vCPUs, summing to 13 min.", "r²SCAN relaxation, 2 runs (spin-polarised, 5 steps): 32 s (12 atoms, 160 k-points) and 2.4 min (24 atoms, 256 k-points) on 16 vCPUs (Intel Xeon).", "r²SCAN single point with band energies, 3 runs (12 atoms, 8×8×8 k-mesh, spin-polarised): from 57 s (bands at 17 k-points) to 59 s (bands at 272 k-points) on 16 vCPUs (Intel Xeon), summing to 2.9 min.", "Together these used 5.2 vCPU-hours."]}}